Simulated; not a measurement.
{"formula": "K9Fe2S7", "space_group": "P2_13", "property": "refractive index and optical absorption", "method": {"name": "r²SCAN+rVV10 by independent particles, moved to HSE06's gap, without excitons, local fields, phonons or spin–orbit coupling", "program": "dft", "known_error": "We have no test on magnets, and in our tests on 54 other crystals with direct gaps over 1.2 eV, it missed the refractive index measured below the gap by 3% on average."}, "notes": ["HSE06 can open a false gap in a magnetic chalcogenide, pnictide or intermetallic compound of V, Cr, Fe, Co or Ni that is really a metal, or make a real gap far too wide: in one of our tests three times the measured one.", "The onsets share the error of HSE06's gap. In our tests on 44 magnetic insulators of 3d metals, HSE06 missed the measured gap, mostly an edge of absorption, by 0.7 eV on average, and was usually too wide.", "The remaining notes are on the crystal's structure and ground state.", "Without a U, the gap in r²SCAN+rVV10 of a compound with moments on an open d shell can be several times too narrow.", "r²SCAN+rVV10 can choose the wrong magnetic order, or give one to a crystal that really has none."], "caution": "Some of these results are doubtful; see the notes after them.", "values": {"refractive_index_at_long_wavelengths": 1.87, "electronic_permittivity": 3.5, "refractive_index_at_589_nm": 1.94, "abbe_number": 15, "onset_of_direct_absorption_at_1_per_μm_eV": 3.07, "onset_above_band_gap_eV": 0.15, "onset_of_direct_absorption_at_10_per_μm_eV": 3.87, "direct_absorption_at_589_nm_per_μm": 0, "efficiency_of_an_ideal_solar_cell_0.5_μm_thick_by_direct_absorption_percent": 3.3}, "structure": {"cell": {"a": 12.547}, "sites": [["K", "4a", 0.0099, 0.0099, 0.0099], ["K", "4a", 0.1917, 0.1917, 0.1917], ["K", "4a", 0.8331, 0.8331, 0.8331], ["K", "12b", 0.0437, 0.7925, 0.5724], ["K", "12b", 0.0508, 0.7491, 0.0825], ["Fe", "4a", 0.3502, 0.3502, 0.3502], ["Fe", "4a", 0.6785, 0.6785, 0.6785], ["S", "4a", 0.4581, 0.4581, 0.4581], ["S", "12b", 0.0599, 0.6893, 0.3253], ["S", "12b", 0.0827, 0.819, 0.8366]], "relaxed_in": "r²SCAN+rVV10", "starting_structure": "a calculated one from the Materials Project"}, "ground_state": {"method": "r²SCAN+rVV10", "program": "dft", "energy_above_hull_meV_per_atom": 0, "magnetic_order": "antiferromagnetic"}, "notes_on_the_results": {"notes": ["Every transition is moved up by 1.54 eV, which makes the least direct gap 2.92 eV, as in HSE06. That is also its band gap.", "The transition across r²SCAN+rVV10's least direct gap, at X, is forbidden or nearly so: its Kane energy 2|p|²/m is under 0.01 eV. The first transition at that point whose mean Kane energy is 1 eV or more lies 2.45 eV higher.", "Up to 10 eV, the mean ε₂, smoothed by 0.1 eV, has 6 peaks, of which the lowest in energy and the most prominent are 0.31 at 3.2 eV, 2.2 at 4.0 eV, 2.9 at 5.6 eV and 4.5 at 7.1 eV.", "Sunlight (AM1.5G) offers 2.3 mA/cm² above the band gap of 2.92 eV, of which a film 500 nm thick on a mirror, with no reflection at its front, absorbs 1.4. With only the radiative loss of a perfect absorber with that gap, a film's efficiency would be 3.3%. That is as uncertain as the absorption near the edge.", "The shift exceeds the gap that it corrects, so the strength of the absorption near the edge is uncertain. Where that absorption is strong, the index is uncertain too, even at long wavelengths. In a magnet one shift for all transitions is crude, and those within an ion's own shell, which colour many such crystals, are missing. Its magnetic order, with its orbitals, has less symmetry than the given structure, and so adds to any difference between polarisations. Domains, or warmth, would average that part out.", "The order of its spins splits polarisations that the given structure makes alike, so the spread of the onsets is unsure, and the birefringence may owe something to that order."]}, "run_times": {"this_property": ["HSE06 single point with band energies (72 atoms, 4 k-points, bands at 1 k-point, spin-polarised): 2.4 min on 32 vCPUs (Intel Xeon).", "r²SCAN+rVV10 single point with independent-particle optics (72 atoms, 3×3×3 k-mesh, 699 bands, k·p interpolation between the k-points, spin-polarised): 17 min on 16 vCPUs (Intel Xeon).", "r²SCAN+rVV10 single point with independent-particle optics (72 atoms, 3×3×3 k-mesh, 1 k-point for the optics, 148 empty bands, spin-polarised): 27 min on 16 vCPUs (Intel Xeon).", "Together these used 13 vCPU-hours."]}}